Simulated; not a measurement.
{"material": "SrPd2P2", "space_group": "I4/mmm (139)", "method": "Plane-wave PAW DFT in our DFT code, on a perfect, fully ordered crystal, which may really be disordered, or stable only at another pressure or temperature. The main method, r²SCAN, relaxed it at 0 K within its space group, and searched its primitive cell for a lower electronic or magnetic state. Its Fermi surface is in r²SCAN, PBEsol, LAK (the meta-GGA of Lebeda, Aschebrock and Kümmel), HSE06 and r²SCAN with spin–orbit coupling, all from that structure and any moments, with no further search. Spin–orbit coupling is left out unless it's named. The interpolated bands were cut into sheets at a row of energies, for a thermal mean at 295 K, and Chambers's formula was summed over the electrons' semiclassical orbits on them, without magnetic breakdown. Except in any section on phonons, the scattering isn't calculated. Every state is assumed to have either the same mean free path λ or the same relaxation time, whose size then cancels from the weak-field Hall coefficient.", "definitions": "The Hall tensor R is that of E = (R B) × J, and is negative for electrons. Its mean is a third of its trace. The Hall density is 1/|eR|, from that mean, and counts the carriers only for a single round pocket. ρλ is the resistivity times an equal path, and its mean is that of the mean conductivity. The Hall mobility is the size of the mean R over the mean resistivity, so in an anisotropic metal it mixes directions. It's left out where the anisotropy is extreme, or puts it above the mobility for every choice of axes. The ballistic conductance is per area of the named plane. x lies along a, y in the plane of a and b, and z at right angles to both.", "tests": "Our tests, as shares of a Hall tensor's largest component (or of 0.5e-10 m³/C, if that is more), for assumed scattering: in the main method, finer meshes and sheets moved about 4,000 metals' tensors at 0 K by a median 0.3%, about one in 100 by over 10%, and the worst by 56%. Our own sum over the triangles stands in for the orbits where the usual sheets failed, where ρλ differs over tenfold between directions, or where the tensors at 0 and 295 K lie very far apart. In PBEsol, VASP with BoltzTraP2 repeated 131 cells of up to 8 atoms within a median 2.5% for equal paths and 5% for equal times, though a tenth were over about 20% off, and the worst 73%. The finer settings moved the mean transverse magnetoresistance at 100 T nm by a median 0.3% of itself and up to 20%, where it's over 0.001%. HSE06's k-mesh is twice as coarse as the others', and neither it nor the phonons' meshes were tested.", "lab_check": "Our Hall coefficients missed their lab check, which was fixed beforehand for equal paths. In 15 nonmagnetic compounds at room temperature, two of them silicides and none an aluminide, the main method's differed from the measured ones by a median 59%, with one sign wrong, and 5 of 14 elements' signs were wrong too. For equal times the compounds' differed by 57%, with no sign wrong. With the phonons' own scattering they differed by 39%, with no sign wrong, in the 14 that gave a value. Most of the measurements are of films or were read off figures, and three doubtful ones were left out. Other studies of three of our worst misses, which we looked for only afterwards, differ from those used by up to tenfold and lie nearer to ours, so these figures may overstate our errors up to twofold.", "series": ["Crystals in I4/mmm with 2 P, 1 Sr and 2 X in the primitive cell: Hall coefficients", "Crystals in I4/mmm with 2 Pd, 1 Sr and 2 X in the primitive cell: Hall coefficients"], "doubts": ["Some of these results are doubtful; see the notes after them."], "with_the_phonons'_scattering": "Its phonons weren't calculated, so its stability is unchecked too.", "Hall_coefficient_at_295_K_for_assumed_scattering_1e-10_m3_C": {"r²SCAN": {"equal_mean_free_paths": {"field along a": 0.175, "field along c": 0.227, "mean": 0.192}, "equal_relaxation_times": {"field along a": -0.423, "field along c": 0.306, "mean": -0.18}}, "PBEsol": {"equal_mean_free_paths": {"field along a": 0.087, "field along c": 0.395, "mean": 0.189}, "equal_relaxation_times": {"field along a": -0.444, "field along c": 0.399, "mean": -0.163}}, "LAK": {"equal_mean_free_paths": {"field along a": 0.199, "field along c": 0.243, "mean": 0.213}, "equal_relaxation_times": {"field along a": -0.406, "field along c": 0.334, "mean": -0.16}}, "HSE06": {"equal_mean_free_paths": {"field along a": 0.241, "field along c": 0.254, "mean": 0.245}, "equal_relaxation_times": {"field along a": -0.411, "field along c": 0.278, "mean": -0.182}}, "r²SCAN with spin–orbit coupling": {"equal_mean_free_paths": {"field along a": 0.196, "field along c": 0.204, "mean": 0.198}, "equal_relaxation_times": {"field along a": -0.363, "field along c": 0.389, "mean": -0.113}}}, "its_mean_for_equal_paths": {"sign": "All 5 methods with a value have it positive, though they share that assumption.", "range_across_methods_1e-10_m3_C": 0.056, "as_percent_of_their_mean_size": 27.0, "equal_times_give_the_opposite_sign_in": ["r²SCAN", "PBEsol", "LAK", "HSE06", "r²SCAN with spin–orbit coupling"]}, "by_band_in_r²SCAN_for_equal_paths": {"about": "The bands near the Fermi level, upwards in energy, but for those with next to no part. Two that a screw axis sticks together on a face of the zone count as one.", "bands": [{"percent_of_the_conductivity": 52.6, "part_of_the_mean_Hall_coefficient_1e-10_m3_C": 0.886}, {"percent_of_the_conductivity": 47.4, "part_of_the_mean_Hall_coefficient_1e-10_m3_C": -0.694}]}, "magnetoresistance": {"about": "The rise of the resistivity in a field, in % and to no finer than 0.001, for equal paths. It depends only on the field times the path. A mean is over fields and currents along x, y and z. These values have no lab check.", "transverse_mean": {"r²SCAN": {"100 T nm": 0.27, "1000 T nm": 14.0}, "PBEsol": {"100 T nm": 0.31, "1000 T nm": 15.0}, "LAK": {"100 T nm": 0.25, "1000 T nm": 13.0}, "HSE06": {"100 T nm": 0.26, "1000 T nm": 13.0}, "r²SCAN with spin–orbit coupling": {"100 T nm": 0.25, "1000 T nm": 14.0}}, "longitudinal_mean": {"r²SCAN": {"100 T nm": 0.19, "1000 T nm": 11.0}, "PBEsol": {"100 T nm": 0.2, "1000 T nm": 11.0}, "LAK": {"100 T nm": 0.19, "1000 T nm": 11.0}, "HSE06": {"100 T nm": 0.19, "1000 T nm": 11.0}, "r²SCAN with spin–orbit coupling": {"100 T nm": 0.18, "1000 T nm": 11.0}}, "in_r²SCAN_at_100_T_nm": {"field along x": {"current along x": 0.21, "current along y": 0.31, "current along z": 0.35}, "field along y": {"current along x": 0.31, "current along y": 0.21, "current along z": 0.35}, "field along z": {"current along x": 0.15, "current along y": 0.15, "current along z": 0.14}}}, "Fermi_surface": {"r²SCAN": {"rho_lambda_1e-16_ohm_m2": {"along a": 16.7, "along c": 10.1, "mean": 13.7}, "mean_speed_1e5_m_s": 6.88, "ballistic_conductance_1e15_S_m2": {"(001)": 0.637, "(100)": 0.478, "(110)": 0.483, "(101)": 0.515, "(111)": 0.498}}, "PBEsol": {"rho_lambda_1e-16_ohm_m2": {"along a": 16.7, "along c": 10.0, "mean": 13.7}, "mean_speed_1e5_m_s": 6.57, "ballistic_conductance_1e15_S_m2": {"(001)": 0.644, "(100)": 0.481, "(110)": 0.487, "(101)": 0.517, "(111)": 0.501}}, "LAK": {"rho_lambda_1e-16_ohm_m2": {"along a": 16.7, "along c": 10.2, "mean": 13.8}, "mean_speed_1e5_m_s": 6.88, "ballistic_conductance_1e15_S_m2": {"(001)": 0.63, "(100)": 0.478, "(110)": 0.483, "(101)": 0.515, "(111)": 0.498}}, "HSE06": {"rho_lambda_1e-16_ohm_m2": {"along a": 16.6, "along c": 10.3, "mean": 13.8}, "mean_speed_1e5_m_s": 8.03, "ballistic_conductance_1e15_S_m2": {"(001)": 0.624, "(100)": 0.479, "(110)": 0.482, "(101)": 0.514, "(111)": 0.497}}, "r²SCAN with spin–orbit coupling": {"rho_lambda_1e-16_ohm_m2": {"along a": 16.8, "along c": 10.2, "mean": 13.8}, "mean_speed_1e5_m_s": 6.8, "ballistic_conductance_1e15_S_m2": {"(001)": 0.629, "(100)": 0.476, "(110)": 0.48, "(101)": 0.513, "(111)": 0.495}}}, "at_0_K": {"Hall_coefficient_1e-10_m3_C": {"r²SCAN": {"equal_mean_free_paths": {"field along a": 0.181, "field along c": 0.211, "mean": 0.191}, "equal_relaxation_times": {"field along a": -0.418, "field along c": 0.3, "mean": -0.179}}}, "largest_change_of_a_component_with_finer_meshes_and_sheets_in_r²SCAN": {"equal_mean_free_paths": {"1e-10_m3_C": 0.001, "percent_of_the_largest_component": 0.4}, "equal_relaxation_times": {"1e-10_m3_C": 0.001, "percent_of_the_largest_component": 0.2}}}, "copper_calculated_likewise": {"Hall_coefficient_at_295_K_1e-10_m3_C": {"with_the_phonons'_scattering": {"r²SCAN": -0.399, "PBEsol": -0.389, "RPBE": -0.477}, "equal_mean_free_paths": {"r²SCAN": -0.357, "PBEsol": -0.358, "LAK": -0.35, "HSE06": -0.375}, "equal_relaxation_times": {"r²SCAN": -0.452, "PBEsol": -0.453, "LAK": -0.444, "HSE06": -0.472}}, "transverse_magnetoresistance_at_100_T_nm_percent": {"r²SCAN": 0.027, "PBEsol": 0.027, "LAK": 0.027, "HSE06": 0.028}}, "structure_in_r²SCAN": {"conventional_cell": {"lengths_A": [4.2477, 4.2477, 9.774], "angles_deg": [90.0, 90.0, 90.0]}, "primitive_vectors_A": [[-2.1239, 2.1239, 4.887], [2.1239, -2.1239, 4.887], [2.1239, 2.1239, -4.887]], "fractional_sites": [["Sr", 0.0, 0.0, 0.0], ["Pd", 0.75, 0.25, 0.5], ["Pd", 0.25, 0.75, 0.5], ["P", 0.3861, 0.3861, 0.0], ["P", 0.6139, 0.6139, 0.0]]}, "notes_on_the_results": {"doubts": ["In HSE06 the program warned of a possible lower state, with a gap or unpaired spins, though true metals can get that warning too. None was searched for.", "The mean Hall coefficient's sign depends on the scattering: r²SCAN's for equal paths is the opposite of that for equal times, and so may be wrong.", "In r²SCAN its bands' parts of the mean Hall coefficient for equal paths nearly cancel, so unequal scattering could change even its sign."]}, "run_times": ["r²SCAN relaxation of the crystal, with a search for lower electronic states, in our DFT code (5 atoms): 289 s on 32 vCPUs (Intel Xeon).", "r²SCAN Fermi sheets at 295 K, with their orbits in a magnetic field, in our DFT code (5 atoms): 93 s on 16 vCPUs (Intel Xeon).", "r²SCAN Fermi sheets at 0 K, with their orbits in a magnetic field, in our DFT code, 2 runs (5 atoms): 43 to 93 s each on 16 vCPUs (Intel Xeon).", "PBEsol Fermi sheets at 295 K, with their orbits in a magnetic field, in our DFT code (5 atoms): 91 s on 16 vCPUs (Intel Xeon).", "LAK Fermi sheets at 295 K, with their orbits in a magnetic field, in our DFT code (5 atoms): 48 s on 16 vCPUs (Intel Xeon).", "HSE06 Fermi sheets at 295 K, with their orbits in a magnetic field, in our DFT code (5 atoms): 174 s on 16 vCPUs (Intel Xeon).", "r²SCAN with spin–orbit coupling Fermi sheets at 295 K, with their orbits in a magnetic field, in our DFT code (5 atoms): 60 s on 16 vCPUs (Intel Xeon)."]}